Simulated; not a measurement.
{"material": "amorphous SiO₂/largely crystalline HfO₂ with an oxide layer of 75% La and 25% Al", "family": "dipole layers between amorphous silica and largely crystalline hafnia", "design": {"dopant": "La", "codopant": "Al", "share": 25}, "added_cations_1e14_per_cm2": {"Al": 1.81, "La": 5.44}, "method": "Learned potentials made this structure. NEP89 quenched the two films, and PET-MAD relaxed them, and then, with every mass set to 25 u, melted the middle of the stack at 5000 K, held it at 3200 K for 4.5 ps, cooled it to 1400 K in 9 ps and then to 100 K, and relaxed it. r²SCAN at 500 eV (PAW, Γ point, dipole correction) then relaxed it for up to 12 steps, towards 0.12 eV/Å. Atoms tagged 0 stayed where the potentials put them, and those tagged 2 moved as one body. The undoped stacks' and crystalline oxides' values were calculated beforehand in the DFT code, with the same PAW files. A threshold shift is the vacuum step of a blank, which is the same stack with a layer of HfO₂, less this stack's.", "check_against_measurements": "This method missed its check: for six elements, differences between mean shifts were 0.32 V off, where 0.25 was allowed and predicting no change gives 0.44. That supports a large change's direction, and not its size. The other quantities are unchecked. Measured with Al alone, in other stacks: +40 mV for each 10¹⁴/cm² (Suarez-Segovia et al., IEEE Electron Device Letters), and +0.12 V for 0.56 nm of its oxide (Zheng et al., IEEE Transactions on Electron Devices, 2022).", "limits": "There is no silicon channel, gate metal or fixed charge, and the layer was put at the interface by hand. The potentials have no explicit long-range electrostatics. PET-MAD's energies favour large dipoles more than r²SCAN's do, so it probably exaggerates differences between layers. The slab's free faces can set its gap. The melt's height is fixed by an assumed volume for each oxide, which the added thickness mostly repeats.", "note": "This is one small glass. Its step scatters from glass to glass by 0.6 to 1.2 V, depending on the layer, so only the mean of many is a prediction. A state's shares are as the DFT code divides it among the atoms, and another division would give other shares.", "zero_of_the_shifts": "The blank only adds HfO₂ to HfO₂, which should shift nothing, yet its vacuum step lies 0.26 ± 0.05 V from that of the stack with no layer, for an unknown cause. So the zero of these shifts is unsure by about that much, and those from the blank were mostly more negative than the measured ones.", "threshold_shift_of_all_cells_V": {"mean": -0.486, "standard_error": 0.073, "cells": 128, "mean_from_the_stack_with_no_layer": -0.221}, "r2SCAN": {"vacuum_step_hafnia_less_silica_eV": 0.295, "slab_gap_eV": 3.744, "highest_filled_state_shares": {"O": 0.95, "Si": 0.0, "Hf": 0.05, "La": 0.0, "Al": 0.0}, "lowest_empty_state_shares": {"O": 0.51, "Si": 0.08, "Hf": 0.02, "La": 0.37, "Al": 0.01}, "threshold_shift_V": -1.263, "largest_force_left_eV_per_angstrom": 0.088, "dopants": {"Al": {"effective_coordination_number": 3.96, "oxygen_bond_angstrom": 1.781, "share_of_its_oxygens_on_Si": 0.14, "share_of_its_oxygens_on_Hf": 0.57}, "La": {"effective_coordination_number": 4.92, "oxygen_bond_angstrom": 2.403, "share_of_its_oxygens_on_Si": 0.37, "share_of_its_oxygens_on_Hf": 0.67}}, "Si_O_Si_bridges": 44, "oxygens_on_one_Si": 9, "O_O_bonds": 0}, "structure_from_the_learned_potentials": {"cell_angstrom": [10.5, 10.5, 29.0], "elements": "O O O Si O O Si O O Si Si Si O O Si Si O Si O Si O Si Si Si O O Si O Si O O O Si Si O O Si O O Si O O Si O O O O O O O O O O Si O Si Si O O Si O O O O O O O O Si O O O O Hf Hf O O O O O O O O Hf Hf O O Hf O O O Hf O O O O Hf Hf O O O O Hf O Hf O O O Hf O Hf Hf O O O O O Hf Hf Hf O O O Hf Hf O O Hf O Hf O O O Hf O Hf O O O O Hf O Hf O La La O O O La O O La O O O Al O O O O La Al La", "tags": "01101111001111000100001000001101110101111011110100001100111001111000101021211221222121121211111111222211122221221211122112212211122222112112221111111111111111111111", "positions_angstrom": [[9.99, 1.163, 5.202], [6.423, 1.62, 10.332], [3.787, 7.272, 10.663], [6.334, 0.602, 6.992], [10.477, 8.477, 9.122], [7.594, 5.477, 12.479], [6.862, 2.916, 11.214], [0.754, 9.144, 11.384], [8.33, 4.993, 7.694], [7.31, 4.896, 8.958], [10.436, 1.692, 9.105], [4.129, 8.496, 9.635], [7.657, 9.932, 10.897], [0.37, 2.732, 10.263], [10.016, 8.405, 7.582], [2.273, 7.023, 6.812], [2.165, 5.665, 5.914], [7.852, 6.595, 11.369], [5.89, 4.426, 8.278], [10.462, 2.546, 5.991], [2.137, 4.033, 7.983], [7.879, 7.685, 5.768], [3.996, 4.178, 11.34], [8.198, 4.75, 6.078], [9.816, 9.944, 7.082], [5.176, 10.099, 6.44], [4.969, 8.501, 6.662], [7.59, 0.715, 5.973], [6.304, 9.327, 11.603], [10.265, 8.098, 13.611], [8.616, 7.689, 7.206], [3.791, 5.427, 12.415], [1.134, 3.739, 11.245], [0.226, 7.756, 12.088], [2.608, 6.528, 8.337], [7.361, 6.286, 9.832], [9.007, 10.452, 5.756], [0.47, 3.997, 12.676], [5.422, 3.568, 11.674], [7.519, 0.592, 9.756], [2.694, 3.233, 11.672], [3.49, 7.952, 6.217], [10.203, 7.232, 15.112], [9.416, 7.107, 11.376], [8.947, 1.249, 9.499], [5.082, 9.441, 10.556], [8.546, 9.016, 5.005], [7.678, 3.818, 10.11], [6.987, 0.029, 8.357], [0.841, 7.789, 6.861], [8.214, 6.169, 5.235], [1.482, 3.083, 5.63], [3.868, 4.696, 9.833], [3.183, 6.977, 12.142], [6.249, 7.796, 5.924], [5.566, 3.624, 6.879], [2.48, 5.12, 9.113], [9.619, 8.51, 15.953], [0.93, 0.448, 9.348], [2.477, 4.132, 6.398], [10.492, 2.224, 7.574], [1.108, 4.175, 16.206], [9.052, 6.101, 14.939], [2.657, 9.145, 9.383], [3.707, 0.126, 15.24], [5.664, 2.043, 7.192], [4.088, 3.887, 6.251], [4.992, 8.235, 8.25], [1.11, 9.43, 9.808], [6.736, 4.058, 5.831], [1.363, 5.054, 10.281], [9.41, 3.754, 5.648], [3.584, 0.415, 21.981], [1.631, 5.693, 17.584], [2.172, 5.671, 22.466], [4.941, 3.031, 19.751], [7.414, 9.295, 20.311], [8.793, 2.173, 23.946], [8.794, 9.169, 23.947], [8.948, 3.458, 16.285], [1.057, 0.422, 22.181], [6.308, 3.923, 22.181], [0.735, 9.172, 23.993], [0.062, 3.043, 17.649], [10.088, 0.421, 23.573], [1.508, 1.644, 17.105], [3.454, 4.505, 17.949], [2.173, 9.171, 22.466], [8.004, 0.439, 17.934], [8.794, 5.673, 23.948], [3.74, 7.832, 13.34], [10.158, 8.159, 18.02], [10.189, 9.562, 19.47], [3.867, 2.828, 15.8], [2.731, 5.693, 20.385], [6.293, 2.829, 17.493], [6.798, 7.466, 19.619], [7.657, 1.731, 16.552], [8.836, 7.416, 21.989], [3.543, 9.169, 23.939], [8.836, 0.417, 21.99], [0.734, 2.172, 23.994], [3.064, 7.562, 19.683], [8.112, 7.411, 18.137], [5.047, 4.319, 16.72], [6.309, 0.424, 22.181], [3.583, 3.919, 21.983], [1.055, 3.921, 22.178], [4.836, 7.421, 23.568], [2.402, 1.924, 20.228], [7.424, 9.173, 22.474], [2.171, 2.173, 22.466], [1.557, 6.832, 12.17], [5.982, 2.172, 23.994], [10.296, 1.565, 19.058], [2.437, 9.41, 20.202], [6.765, 4.891, 15.542], [4.836, 0.421, 23.567], [10.088, 3.921, 23.572], [3.074, 3.782, 19.81], [1.278, 9.346, 17.4], [1.058, 7.421, 22.18], [6.309, 7.423, 22.183], [6.845, 3.834, 19.514], [4.836, 3.921, 23.567], [5.983, 5.671, 23.995], [8.639, 4.068, 18.581], [8.204, 5.397, 17.07], [1.108, 4.169, 18.863], [7.423, 2.173, 22.473], [3.541, 2.17, 23.937], [3.543, 5.673, 23.938], [0.736, 5.67, 23.993], [10.088, 7.421, 23.572], [4.095, 5.54, 15.333], [8.73, 0.422, 19.805], [3.585, 7.417, 21.982], [7.424, 2.003, 20.307], [3.181, 7.087, 17.686], [8.833, 3.92, 21.99], [7.423, 5.672, 22.475], [5.983, 9.174, 23.994], [1.465, 0.268, 18.819], [6.295, 5.392, 18.069], [8.891, 3.882, 13.891], [4.785, 0.594, 19.917], [7.077, 5.65, 20.429], [1.265, 6.802, 15.399], [6.809, 7.789, 11.926], [5.854, 6.524, 14.089], [7.733, 2.518, 12.475], [6.044, 10.028, 13.02], [3.078, 8.36, 15.836], [5.516, 8.467, 15.255], [6.599, 0.588, 15.351], [9.122, 1.285, 15.044], [5.313, 10.122, 14.676], [4.986, 8.167, 19.403], [10.113, 6.146, 17.277], [3.548, 0.49, 18.037], [1.068, 7.141, 18.996], [2.437, 4.201, 14.463], [3.207, 1.327, 16.496], [8.509, 10.008, 14.247]]}, "structure_after_r2SCAN": {"cell_angstrom": [10.5, 10.5, 29.0], "elements": "O O O Si O O Si O O Si Si Si O O Si Si O Si O Si O Si Si Si O O Si O Si O O O Si Si O O Si O O Si O O Si O O O O O O O O O O Si O Si Si O O Si O O O O O O O O Si O O O O Hf Hf O O O O O O O O Hf Hf O O Hf O O O Hf O O O O Hf Hf O O O O Hf O Hf O O O Hf O Hf Hf O O O O O Hf Hf Hf O O O Hf Hf O O Hf O Hf O O O Hf O Hf O O O O Hf O Hf O La La O O O La O O La O O O Al O O O O La Al La", "tags": "01101111001111000100001000001101110101111011110100001100111001111000101021211221222121121211111111222211122221221211122112212211122222112112221111111111111111111111", "positions_angstrom": [[9.99, 1.163, 5.202], [6.431, 1.638, 10.316], [3.827, 7.28, 10.611], [6.334, 0.602, 6.992], [10.497, 8.491, 9.109], [7.595, 5.508, 12.412], [6.869, 2.929, 11.212], [0.768, 9.184, 11.363], [8.33, 4.993, 7.694], [7.31, 4.896, 8.958], [10.453, 1.713, 9.112], [4.154, 8.532, 9.637], [7.704, 9.97, 10.873], [0.396, 2.736, 10.277], [10.016, 8.405, 7.582], [2.273, 7.023, 6.812], [2.165, 5.665, 5.914], [7.892, 6.632, 11.324], [5.89, 4.426, 8.278], [10.462, 2.546, 5.991], [2.137, 4.033, 7.983], [7.879, 7.685, 5.768], [4.008, 4.202, 11.334], [8.198, 4.75, 6.078], [9.816, 9.944, 7.082], [5.176, 10.099, 6.44], [4.969, 8.501, 6.662], [7.59, 0.715, 5.973], [6.351, 9.368, 11.584], [10.283, 8.166, 13.586], [8.616, 7.689, 7.206], [3.823, 5.478, 12.374], [1.148, 3.772, 11.247], [0.249, 7.794, 12.094], [2.608, 6.528, 8.337], [7.39, 6.302, 9.792], [9.007, 10.452, 5.756], [0.477, 4.071, 12.661], [5.424, 3.571, 11.657], [7.536, 0.624, 9.742], [2.7, 3.27, 11.664], [3.49, 7.952, 6.217], [10.255, 7.336, 15.225], [9.461, 7.122, 11.338], [8.951, 1.292, 9.468], [5.112, 9.477, 10.55], [8.546, 9.016, 5.005], [7.682, 3.818, 10.094], [6.987, 0.029, 8.357], [0.841, 7.789, 6.861], [8.214, 6.169, 5.235], [1.482, 3.083, 5.63], [3.872, 4.699, 9.819], [3.224, 7.025, 12.097], [6.249, 7.796, 5.924], [5.566, 3.624, 6.879], [2.484, 5.123, 9.112], [9.75, 8.793, 15.856], [0.94, 0.462, 9.316], [2.477, 4.132, 6.398], [10.492, 2.224, 7.574], [1.13, 4.443, 16.196], [8.997, 6.316, 14.891], [2.683, 9.181, 9.369], [3.838, 0.334, 15.18], [5.664, 2.043, 7.192], [4.088, 3.887, 6.251], [4.992, 8.235, 8.25], [1.13, 9.451, 9.796], [6.736, 4.058, 5.831], [1.353, 5.072, 10.259], [9.41, 3.754, 5.648], [3.757, 0.766, 21.889], [1.727, 5.988, 17.533], [2.345, 6.022, 22.374], [5.095, 3.43, 19.63], [7.556, 9.667, 20.206], [8.965, 2.524, 23.853], [8.967, 9.52, 23.854], [9.019, 3.668, 16.262], [1.23, 0.773, 22.088], [6.481, 4.274, 22.089], [0.908, 9.523, 23.9], [0.151, 3.313, 17.637], [10.261, 0.772, 23.481], [1.598, 1.9, 17.053], [3.542, 4.796, 17.844], [2.346, 9.522, 22.374], [8.329, 0.724, 17.822], [8.966, 6.024, 23.856], [3.808, 7.928, 13.243], [10.264, 8.545, 17.941], [10.351, 9.895, 19.428], [3.916, 3.029, 15.725], [2.862, 6.043, 20.27], [6.377, 2.943, 17.378], [6.952, 7.839, 19.562], [7.784, 1.925, 16.444], [9.009, 7.767, 21.896], [3.716, 9.52, 23.847], [9.009, 0.768, 21.897], [0.907, 2.523, 23.901], [3.19, 7.898, 19.577], [8.219, 7.664, 18.052], [5.139, 4.463, 16.646], [6.482, 0.775, 22.088], [3.756, 4.27, 21.89], [1.228, 4.272, 22.086], [5.009, 7.772, 23.475], [2.594, 2.25, 20.126], [7.597, 9.524, 22.381], [2.344, 2.524, 22.373], [1.6, 6.881, 12.124], [6.155, 2.523, 23.902], [10.491, 1.912, 19.126], [2.582, 9.733, 20.127], [6.835, 5.015, 15.464], [5.008, 0.772, 23.474], [10.261, 4.272, 23.48], [3.203, 4.126, 19.721], [1.4, 9.652, 17.33], [1.23, 7.772, 22.087], [6.482, 7.774, 22.09], [7.012, 4.194, 19.47], [5.009, 4.272, 23.474], [6.156, 6.022, 23.902], [8.811, 4.441, 18.512], [8.275, 5.658, 16.954], [1.211, 4.487, 18.81], [7.596, 2.524, 22.38], [3.714, 2.521, 23.844], [3.716, 6.024, 23.845], [0.909, 6.021, 23.9], [10.261, 7.772, 23.48], [4.194, 5.711, 15.262], [8.906, 0.775, 19.747], [3.758, 7.768, 21.889], [7.556, 2.326, 20.2], [3.262, 7.377, 17.6], [9.006, 4.271, 21.897], [7.596, 6.023, 22.382], [6.155, 9.525, 23.902], [1.613, 0.583, 18.791], [6.418, 5.561, 17.953], [8.896, 4.011, 13.852], [4.955, 1.003, 19.823], [7.235, 6.013, 20.332], [1.388, 6.952, 15.227], [6.854, 7.83, 11.858], [5.942, 6.697, 14.075], [7.758, 2.54, 12.459], [6.129, 10.066, 13.0], [3.124, 8.561, 15.685], [5.531, 8.614, 15.256], [6.783, 0.669, 15.294], [9.22, 1.583, 14.861], [5.444, 10.266, 14.67], [5.12, 8.442, 19.31], [10.229, 6.593, 16.949], [3.682, 0.773, 17.974], [1.113, 7.425, 18.88], [2.453, 4.445, 14.456], [3.284, 1.532, 16.42], [8.694, 10.232, 14.092]]}, "run_times": ["melt and quench of 2 cells with the learned potential PET-MAD, 64 runs (164 atoms): 2,437 to 4,564 s each on 4 vCPUs (AMD EPYC, Intel Xeon).", "r²SCAN relaxation, 128 runs (164 atoms): 139 to 1,220 s each on 16 vCPUs (AMD EPYC, Intel Xeon).", "HSE06 single point, 4 runs (164 atoms): 522 to 1,167 s each on 16 vCPUs (AMD EPYC, Intel Xeon)."]}